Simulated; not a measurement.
{"formula": "NaNpSnBr6", "space_group": "P-31c", "property": "orbital make-up of the electronic states", "method": {"name": "r²SCAN+U (U = 1 eV on Np), with Löwdin's projections of the states", "program": "dft", "known_error": "We haven't tested it with a U on an f shell, and without a U another choice of orbitals often changes a share by 10 to 60% of itself, and typically moves a centre by 0.1 eV, or by 0.3 for an early metal's d and 0.7 for a metal's p."}, "notes": ["The DFT code projects the states on free atoms' orbitals, made orthogonal by Löwdin's method, and our own script averages over energy, so counts and shares are approximate.", "A shell's centre is the mean energy of the middle 80% of its filled states, over all its element's atoms, and its marks are the means around their 10% and 90% points. Its count includes its share of the bonds, so a formally empty shell has one too.", "Energies are from the valence-band top, and states are counted down to −12 eV, or −17 for Np 6d, Sn 5s, Sn 5p and Br 4p. A shell may have gaps between its marks, so its centre is a mean and needn't be a level. Weight in a distant band can pull a mark far out, and the centre too.", "The U lowers the filled states of the shell that it acts on and raises the empty ones, so these figures depend on its size.", "In reality the 5f states of Np are much changed by spin–orbit coupling and by correlation, which are left out, so their figures are only a rough guide.", "The shares of the highest filled and the lowest empty state are means over any states that are degenerate with them. Those within 0.3 eV can differ, since a flatter band nearby can outweigh that state.", "The rest of the states lies in shells that aren't named, such as most elements' outer s, or in no orbital, as between the atoms. Most metals' empty p shells aren't projected on, so their neighbours' counts and shares take in part of that weight.", "The d shell of Np is wide enough to take in part of the neighbours' states, so its weight in the filled states can be too high.", "These states are calculated without spin–orbit coupling, which would split Br 4p and Sn 5p.", "The remaining notes are on the crystal's structure and ground state.", "The ground state's moments on neptunium are the spins alone, without the orbital moments that spin–orbit coupling brings. The real moments on neptunium, and their order, may be quite different, or they may vanish.", "With spin–orbit coupling a gap in r²SCAN+U is usually too narrow, so it needn't be nearer the real one than the gap without.", "r²SCAN+U can choose the wrong magnetic order, or give one to a crystal that really has none."], "caution": "The crystal's structure or ground state is in some doubt; see the notes after the results.", "structure": {"cell": {"a": 7.344, "c": 13.192}, "sites": [["Na", "2c", "1/3", "2/3", 0.25], ["Np", "2d", "2/3", "1/3", 0.25], ["Sn", "2b", 0, 0, 0], ["Br", "12i", 0.0052, 0.3448, 0.6239]], "relaxed_in": "r²SCAN+U (U = 1 eV on Np)", "starting_structure": "a calculated one from the Alexandria database"}, "values": {"filled_shells": {"Np 6d": {"electrons_per_atom": 1.7, "centre_eV": null, "lower_mark_eV": null, "upper_mark_eV": -2.1}, "Np 5f": {"electrons_per_atom": 4.2, "centre_eV": -0.56, "lower_mark_eV": -2.0, "upper_mark_eV": -0.2}, "Sn 5s": {"electrons_per_atom": 2.0, "centre_eV": -5.54, "lower_mark_eV": -7.3, "upper_mark_eV": -1.0}, "Sn 5p": {"electrons_per_atom": 1.3, "centre_eV": null, "lower_mark_eV": null, "upper_mark_eV": -2.7}, "Br 4p": {"electrons_per_atom": 5.4, "centre_eV": -2.58, "lower_mark_eV": -3.8, "upper_mark_eV": -1.6}}, "shares_within_0.3_eV_of_the_valence_band_top_percent": {"Np 5f": 76, "Br 4p": 20, "Sn 5s": 3, "the rest": 1}, "shares_within_0.3_eV_of_the_conduction_band_bottom_percent": {"Np 5f": 78, "Sn 5p": 10, "Np 6d": 5, "Br 4p": 3, "the rest": 3}, "shares_of_the_highest_filled_state_percent": {"Np 5f": 55, "Br 4p": 34, "Sn 5s": 10, "the rest": 1}, "shares_of_the_lowest_empty_state_percent": {"Sn 5p": 41, "Np 6d": 33, "Np 5f": 18, "Br 4p": 3, "the rest": 6}, "other_spins_edge_below_the_valence_band_top_eV": 0.58, "other_spins_edge_above_the_conduction_band_bottom_eV": 0.28, "top_and_bottom_have_opposite_spins": false}, "ground_state": {"method": "r²SCAN+U", "program": "dft", "energy_above_hull_meV_per_atom": 42, "magnetic_order": "ferromagnetic", "kind_of_order_is_decided_in_this_method": false}, "notes_on_the_results": {"notes": ["Part of Np 6d lies far down, among the s bands, which pull its lower mark down to −14.8 eV, and can pull its centre too, which comes out at −4.61 eV, so neither is given as a value.", "Part of Sn 5p lies far down, among the s bands, which pull its lower mark down to −14.1 eV, and can pull its centre too, which comes out at −4.63 eV, so neither is given as a value.", "The remaining notes are on the crystal's structure and ground state.", "The magnetic order is undecided, since the lowest states are too close to rank with confidence. The spins lie 7.3 Å or more apart and hardly couple, so they would be paramagnetic at all but the lowest temperatures.", "The gap depends on the order: in r²SCAN+U and on the same k-points, another state, with opposed spins and no net moment, has a gap that is 0.11 eV wider.", "The electrons with a U may settle in several states, and this is the lowest that a search found in this cell."]}, "run_times": {"this_property": ["r²SCAN+U single point with density of states (18 atoms, 48 k-points, 405-point k-mesh for the density of states, spin-polarised): 1.8 min on 16 vCPUs (Intel Xeon)."]}}